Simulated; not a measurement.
{"formula": "NiRuPt6", "space_group": "C2/m", "property": "magnetic ground state among collinear orders", "method": {"name": "r²SCAN", "program": "dft", "known_error": "On metals of V to Ni other than oxides and halides in our tests, it told rightly whether a magnet has a net moment or is an antiferromagnet in 82 of 96, made strong magnets' net moments 14% too large on average, and gave moments to 13 of 22 that have no magnetic order. Its competing phases and elements may have used any of our builds. Put on one zero, their energies agreed within 0.13 meV per atom in nine of ten, but about one magnetic run in fifty ended in another state."}, "notes": ["The moments are spins alone, and a site's is that within a sphere whose radius is about 0.4 of its atom's shortest bond.", "A label such as Pt1 counts that element's sites, in the structure's order.", "The values with spin–orbit coupling rest on a further run, with no atom moved and the spins started along c. All the others leave it out.", "The polarisation is averaged over about 0.1 eV.", "Moments that are too large can reverse the polarisation's sign, as they do in iron.", "In our tests r²SCAN made most magnetic metals' net moments too large, a few by over half. A weak moment can be several times too large, and even a large one may not be real.", "The magnetic orders were compared without spin–orbit coupling, which is strong on Ru, and can change which is lowest."], "caution": "Some of these results are doubtful; see the notes after them.", "values": {"magnetic_order": "ferromagnetic", "kind_of_order_is_decided_in_this_method": true, "net_moment_μB_per_formula_unit": 4.37, "magnetisation_T": 0.43, "site_moments_μB": {"Ni": 1.07, "Ru": 1.61, "Pt1": 0.29, "Pt2": 0.34, "Pt3": 0.27}, "spin_polarisation_at_fermi_level_percent": 11, "with_spin_orbit": {"sizes_of_spin_moments_μB": {"Ni": 1.02, "Ru": 1.39, "Pt": 0.24}, "net_spin_moment_μB_per_formula_unit": 3.75}, "without_it_on_the_same_k_points": {"sizes_of_spin_moments_μB": {"Ni": 1.08, "Ru": 1.6, "Pt": 0.3}, "net_spin_moment_μB_per_formula_unit": 4.38}, "list_of_orders": [{"order": "parallel spins", "energy_meV_per_magnetic_atom": 0}, {"order": "spins opposed in half of the Ni–Ni pairs at 3.88 Å, none of the Ni–Ru pairs at 3.90 Å and 1/4 of the Ni–Ni pairs at 4.76 Å (1.2 μB on Ru)", "energy_meV_per_magnetic_atom": 34}, {"order": "spins opposed in all of the Ni–Ni pairs at 3.88 Å, none of the Ni–Ru pairs at 3.90 Å and half of the Ni–Ni pairs at 4.76 Å (1.0 μB on Ru)", "energy_meV_per_magnetic_atom": 38}]}, "structure": {"cell": {"a": 8.703, "b": 3.883, "c": 7.802, "beta": 116.91}, "sites": [["Ni", "2a", 0, 0, 0], ["Ru", "2c", 0, 0, 0.5], ["Pt", "4i", 0.2491, 0, 0.3715], ["Pt", "4i", 0.2531, 0, 0.8786], ["Pt", "4i", 0.5002, 0, 0.2499]], "relaxed_in": "r²SCAN", "starting_structure": "a calculated one from the Alexandria database"}, "ground_state": {"method": "r²SCAN", "program": "dft", "energy_above_hull_meV_per_atom": 36}, "notes_on_the_results": {"notes": ["By their coarse meshes of k-points, the list's energies can be several meV off.", "This is the lowest state found from 13 collinear starts. The list's distances and energies, per Ni or Ru atom, are from rougher runs with fewer k-points, on the structure relaxed from parallel spins. With the two compared states relaxed and with the full k-points, the best other state of short period (spins opposed in all of the Ni–Ni pairs at 3.88 Å, none of Ni–Ru at 3.90 Å and half of Ni–Ni at 4.76 Å) lies 31 meV per Ni or Ru atom higher. An order that turns over less often, as with two layers up and two down, or unevenly, as with one spin in four, lies closer to parallel spins, at +29 meV per Ni or Ru atom with the full k-points, but isn't counted as the best other state. The list leaves out further states, from +39 up."]}}